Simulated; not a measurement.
{"formula": "Fr3Fe2Cl9", "space_group": "P6_3/mmc", "property": "magnetic ground state among collinear orders", "method": {"name": "r²SCAN+U+rVV10 (U = 2.5 eV on Fe)", "program": "dft", "known_error": "On oxides and halides with a U in our tests, it told rightly whether a magnet has a net moment or is an antiferromagnet in 158 of 184, missed measured ordered moments by 0.3 μB on average, and gave an order to 10 of 11 that really have none."}, "notes": ["The moments are spins alone, and a site's is that within a sphere whose radius is about 0.4 of its atom's shortest bond.", "A label such as Cl1 counts that element's sites, in the structure's order.", "The values with spin–orbit coupling rest on a further run, with no atom moved and the spins started along c. All the others leave it out.", "Nearly all the compounds of Fr from which the hull is built are copies of like elements' compounds, so a missing competing phase is likelier than usual.", "In our tests on five chlorides and bromides, the gap in r²SCAN with a U was up to 1.5 eV too narrow."], "caution": "Some of these results are doubtful; see the notes after them.", "values": {"magnetic_order": "antiferromagnetic", "kind_of_order_is_decided_in_this_method": true, "net_moment_μB_per_formula_unit": 0.0, "site_moments_μB": {"Fe": [4.01, -4.01], "Cl1": [0.13, -0.13], "Cl2": [0.14, -0.14]}, "with_spin_orbit": {"sizes_of_spin_moments_μB": {"Fe": 4.01}}, "without_it_on_the_same_k_points": {"sizes_of_spin_moments_μB": {"Fe": 4.01}}, "list_of_orders": [{"order": "the ground state's order (spins opposed in none of the Fe–Fe pairs at 3.40 Å and 2/3 at 6.96 Å)", "energy_meV_per_magnetic_atom": -3.5}, {"order": "spins opposed in none of the Fe–Fe pairs at 3.40 Å and 1/3 at 6.96 Å", "energy_meV_per_magnetic_atom": -2.8}, {"order": "spins opposed in none of the Fe–Fe pairs at 3.40 Å and all at 6.96 Å", "energy_meV_per_magnetic_atom": -1.9}, {"order": "parallel spins", "energy_meV_per_magnetic_atom": 0}, {"order": "spins opposed in all of the Fe–Fe pairs at 3.40 Å and 2/3 at 6.96 Å", "energy_meV_per_magnetic_atom": 1.3}]}, "structure": {"cell": {"a": 7.315, "c": 17.847}, "sites": [["Fr", "2b", 0, 0, 0.25], ["Fr", "4f", "1/3", "2/3", 0.0833], ["Fe", "4f", "1/3", "2/3", 0.6549], ["Cl", "6h", 0.5181, 0.0362, 0.25], ["Cl", "12k", 0.1771, 0.3542, 0.5899]], "relaxed_in": "r²SCAN+U+rVV10 (U = 2.5 eV on Fe)", "starting_structure": "a guess, made by putting other elements into another crystal's structure, with its cell estimated from like compounds, by learned potentials and a fit to DFT's volumes"}, "ground_state": {"method": "r²SCAN+U+rVV10", "program": "dft", "energy_above_hull_meV_per_atom": 0}, "notes_on_the_results": {"notes": ["By their coarse meshes of k-points, the list's energies can be several meV off.", "An estimate puts this formula's other structure higher. It rests on a stored DFT result in the DFT code's r²SCAN+U, shifted by a fit to the scale of the DFT code's r²SCAN+U+rVV10. Only the shift depends on a structure that a learned potential relaxed.", "Spins are parallel out to 3.40 Å, and opposed in 2/3 of the Fe–Fe pairs at 6.96 Å and in 2/3 at 7.32 Å. The spins form alternating (110) layers, 3.7 Å apart.", "This is the lowest state found from ten collinear starts. The list's distances and energies, per Fe, are from rougher runs with fewer k-points, on the structure relaxed from parallel spins. With the full k-points, and relaxed only where that promised a gain, this state lies 3.4 meV per Fe below parallel spins. Relaxing this order promised next to no gain, so its structure is the one to which the parallel start relaxed. The list leaves out further states, from +1.3 up."]}}